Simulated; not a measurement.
{"series": "A molecule breaks one of a surface atom's bonds (the etchant: HF; the proton's relay: H₂O; the surface: β-Si₃N₄(0001) with 6.0 NH₂ and 6.0 NH per nm²; the site: 1; the bond: to *NH (a back bond); the atom's bonds to the solid: 3)", "what_changes": "the atom's end groups", "about": "These values are gathered from the members' own records, and the series may have further members that aren't given here. A pair of members is compared in the methods that have both. The methods disagree on it if two put it in opposite orders, each by more than any stated margin, and it's otherwise too close to tell if one is within that margin. Signs are counted likewise. A percentage is null where the mean size is within the margin. Agreement between methods doesn't show that they're right.", "quantities": [{"quantity": "the barrier from the lowest earlier minimum on the surface to the saddle, in eV", "methods_and_checks": ["Plane-wave PAW DFT on slabs in VASP 6.6.1, with no zero-point terms. A learned potential proposed the structures, r²SCAN+rVV10 converged them, and any other method is a single point on those. Where 17 saddles from the same search were set against experiments, mostly for small molecules on silicon and metals, r²SCAN+rVV10's energy from the gas was off by 0.38 eV on average (70% of their mean size), and too low in 16. Against seven measured activation energies of eliminations from silanes, halodisilanes and germanes in the gas, r²SCAN+rVV10 with zero-point terms was off by 0.18 eV on average (8%), and missed our mark on the changes between like reactions (0.28 eV off, or about 100% of their mean size). On those molecules ωB97M-V (7%) and CCSD(T) (5%) met our marks. The highest step of one atom's removal didn't predict the measured activation energies of eight whole etches of Si and SiO₂, and missed our mark. Three of those, all by halogens or their atoms, had a stage for which no path to a stable product was found, and the other five were off by 0.8 eV on average (about 80%). These checks, and any counts of repeated searches, are from calculations in our DFT code, another code. The quickest 26 of 28 steps that were searched afresh in both codes had the same sort of outcome, though in one a search found only a part of the path. Their r²SCAN+rVV10 barriers and other energies differed by a mean 0.018 eV (under 2%), and by at most 0.05 eV but for two reaction energies (0.13 and 0.28 eV), whose searches probably found different products. The other 2 weren't compared. RPBE has no dispersion term, so can put a state that dispersion binds, as it does a large adsorbed molecule, far too high. The methods' agreement is therefore also counted without it. A value “on a cluster” is a hybrid's on the slab, corrected to the named method on a cluster that is cut from it, and so isn't independent of that hybrid's."], "members": [{"member": "(CF₃)", "note": "Its own record lists a doubt. In its adsorbed complex a proton is shared or has passed to a base. Its path passes a lower adduct in which the bond stays as a dative one (intermediate 4, 0.96 eV below the product in r²SCAN+rVV10 with the relay still bound, and perhaps far less without it), and like steps that are written as additions stop at that adduct.", "r²SCAN+rVV10": 2.27, "HSE06-D3(BJ)": 2.36, "rev-vdW-DF2": 2.3, "RPBE": 2.45, "ωB97M-V on a cluster": 2.38}, {"member": "(CH₃)", "note": "Its own record lists a doubt. The bond may stay as a dative one, so this is an addition across it. In its adsorbed complex a proton is shared or has passed to a base.", "r²SCAN+rVV10": 1.35, "CCSD(T) on a cluster": 1.36, "HSE06-D3(BJ)": 1.41, "rev-vdW-DF2": 1.35, "RPBE": 1.64, "ωB97M-V on a cluster": 1.27}, {"member": "(OCH₃)", "note": "Its own record lists a doubt. The bond may stay as a dative one, so this is an addition across it.", "r²SCAN+rVV10": 1.25, "CCSD(T) on a cluster": 1.43, "HSE06-D3(BJ)": 1.34, "rev-vdW-DF2": 1.2, "RPBE": 1.39, "ωB97M-V on a cluster": 1.36}, {"member": "(OH)", "note": "Its own record lists a doubt. The bond may stay as a dative one, so this is an addition across it. In its adsorbed complex a proton is shared or has passed to a base.", "r²SCAN+rVV10": 1.38, "CCSD(T) on a cluster": 1.48, "HSE06-D3(BJ)": 1.36, "rev-vdW-DF2": 1.33, "RPBE": 1.5, "ωB97M-V on a cluster": 1.42}, {"member": "(SH)", "note": "Its own record lists a doubt. In its adsorbed complex a proton is shared or has passed to a base. Its path passes a lower adduct in which the bond stays as a dative one (intermediate 5, 0.68 eV below the product in r²SCAN+rVV10 with the relay still bound, and perhaps far less without it), and like steps that are written as additions stop at that adduct.", "r²SCAN+rVV10": 2.17, "HSE06-D3(BJ)": 2.24, "rev-vdW-DF2": 2.24, "RPBE": 2.49, "ωB97M-V on a cluster": 2.07}, {"member": "Br", "note": "The reacting atom loses a halogen on the way, so the path doesn't end in the named product. The bond may stay as a dative one, so this is an addition across it. In its adsorbed complex a proton is shared or has passed to a base."}, {"member": "Cl", "note": "Its own record lists a doubt. The bond may stay as a dative one, so this is an addition across it.", "r²SCAN+rVV10": 1.73, "CCSD(T) on a cluster": 1.93, "HSE06-D3(BJ)": 1.72, "rev-vdW-DF2": 1.61, "RPBE": 1.73, "ωB97M-V on a cluster": 1.85}, {"member": "H", "note": "Its own record lists a doubt. The bond may stay as a dative one, so this is an addition across it.", "r²SCAN+rVV10": 1.06, "CCSD(T) on a cluster": 1.37, "HSE06-D3(BJ)": 1.13, "rev-vdW-DF2": 1.03, "RPBE": 1.22, "ωB97M-V on a cluster": 1.27}], "agreement": {"margin": 0.03, "all methods but RPBE and ωB97M-V on a cluster and CCSD(T) on a cluster": {"on_each_member's_sign": {"agree": 7, "disagree": 0}, "on_each_pair's_order": {"agree": 19, "disagree": 0, "too_close_to_tell": 2}}, "all methods": {"on_each_member's_sign": {"agree": 7, "disagree": 0}, "on_each_pair's_order": {"agree": 16, "disagree": 3, "too_close_to_tell": 2}}, "HSE06-D3(BJ) against r²SCAN+rVV10": {"on_each_member's_sign": {"agree": 7, "disagree": 0}, "on_each_pair's_order": {"agree": 19, "disagree": 0, "too_close_to_tell": 2}, "mean_difference": 0.05, "mean_absolute_difference_as_percent_of_the_mean_size": 3.7, "mean_absolute_difference_in_changes_between_members_as_percent_of_their_mean_size": 9.2}, "rev-vdW-DF2 against r²SCAN+rVV10": {"on_each_member's_sign": {"agree": 7, "disagree": 0}, "on_each_pair's_order": {"agree": 20, "disagree": 0, "too_close_to_tell": 1}, "mean_difference": -0.0214, "mean_absolute_difference_as_percent_of_the_mean_size": 3.1, "mean_absolute_difference_in_changes_between_members_as_percent_of_their_mean_size": 13.3}, "RPBE against r²SCAN+rVV10": {"on_each_member's_sign": {"agree": 7, "disagree": 0}, "on_each_pair's_order": {"agree": 19, "disagree": 1, "too_close_to_tell": 1}, "mean_difference": 0.173, "mean_absolute_difference_as_percent_of_the_mean_size": 10.8, "mean_absolute_difference_in_changes_between_members_as_percent_of_their_mean_size": 22.9}, "ωB97M-V on a cluster against r²SCAN+rVV10": {"on_each_member's_sign": {"agree": 7, "disagree": 0}, "on_each_pair's_order": {"agree": 18, "disagree": 1, "too_close_to_tell": 2}, "mean_difference": 0.0586, "mean_absolute_difference_as_percent_of_the_mean_size": 6.9, "mean_absolute_difference_in_changes_between_members_as_percent_of_their_mean_size": 23.9}, "CCSD(T) on a cluster against r²SCAN+rVV10": {"on_each_member's_sign": {"agree": 5, "disagree": 0}, "on_each_pair's_order": {"agree": 7, "disagree": 1, "too_close_to_tell": 2}, "mean_difference": 0.16, "mean_absolute_difference_as_percent_of_the_mean_size": 11.8, "mean_absolute_difference_in_changes_between_members_as_percent_of_their_mean_size": 47.6}}}, {"quantity": "the largest rise on the whole way from the reactants to the products, any desorption included, in eV", "methods_and_checks": ["Plane-wave PAW DFT on slabs in VASP 6.6.1, with no zero-point terms. A learned potential proposed the structures, r²SCAN+rVV10 converged them, and any other method is a single point on those. Where 17 saddles from the same search were set against experiments, mostly for small molecules on silicon and metals, r²SCAN+rVV10's energy from the gas was off by 0.38 eV on average (70% of their mean size), and too low in 16. Against seven measured activation energies of eliminations from silanes, halodisilanes and germanes in the gas, r²SCAN+rVV10 with zero-point terms was off by 0.18 eV on average (8%), and missed our mark on the changes between like reactions (0.28 eV off, or about 100% of their mean size). On those molecules ωB97M-V (7%) and CCSD(T) (5%) met our marks. The highest step of one atom's removal didn't predict the measured activation energies of eight whole etches of Si and SiO₂, and missed our mark. Three of those, all by halogens or their atoms, had a stage for which no path to a stable product was found, and the other five were off by 0.8 eV on average (about 80%). These checks, and any counts of repeated searches, are from calculations in our DFT code, another code. The quickest 26 of 28 steps that were searched afresh in both codes had the same sort of outcome, though in one a search found only a part of the path. Their r²SCAN+rVV10 barriers and other energies differed by a mean 0.018 eV (under 2%), and by at most 0.05 eV but for two reaction energies (0.13 and 0.28 eV), whose searches probably found different products. The other 2 weren't compared. RPBE has no dispersion term, so can put a state that dispersion binds, as it does a large adsorbed molecule, far too high. The methods' agreement is therefore also counted without it. A value “on a cluster” is a hybrid's on the slab, corrected to the named method on a cluster that is cut from it, and so isn't independent of that hybrid's."], "members": [{"member": "(CF₃)", "note": "Its own record lists a doubt. In its adsorbed complex a proton is shared or has passed to a base. Its path passes a lower adduct in which the bond stays as a dative one (intermediate 4, 0.96 eV below the product in r²SCAN+rVV10 with the relay still bound, and perhaps far less without it), and like steps that are written as additions stop at that adduct. It includes the relay's own desorption.", "r²SCAN+rVV10": 2.68, "HSE06-D3(BJ)": 2.68, "rev-vdW-DF2": 2.63, "RPBE": 2.45, "ωB97M-V on a cluster": 2.56}, {"member": "(CH₃)", "note": "Its own record lists a doubt. The bond may stay as a dative one, so this is an addition across it. In its adsorbed complex a proton is shared or has passed to a base. It includes the relay's own desorption. In r²SCAN+rVV10 its surface after the step lies 0.23 eV above the lowest product found, so a better way to the gas may need up to that much less.", "r²SCAN+rVV10": 2.0, "CCSD(T) on a cluster": 1.87, "HSE06-D3(BJ)": 1.99, "rev-vdW-DF2": 1.95, "RPBE": 1.81, "ωB97M-V on a cluster": 1.86}, {"member": "(OCH₃)", "note": "Its own record lists a doubt. The bond may stay as a dative one, so this is an addition across it. It includes the relay's own desorption.", "r²SCAN+rVV10": 1.67, "CCSD(T) on a cluster": 1.68, "HSE06-D3(BJ)": 1.69, "rev-vdW-DF2": 1.59, "RPBE": 1.43, "ωB97M-V on a cluster": 1.65}, {"member": "(OH)", "note": "Its own record lists a doubt. The bond may stay as a dative one, so this is an addition across it. In its adsorbed complex a proton is shared or has passed to a base. It includes the relay's own desorption. In r²SCAN+rVV10 its surface after the step lies 0.34 eV above the lowest product found, so a better way to the gas may need up to that much less.", "r²SCAN+rVV10": 2.01, "CCSD(T) on a cluster": 1.87, "HSE06-D3(BJ)": 1.97, "rev-vdW-DF2": 1.97, "RPBE": 1.82, "ωB97M-V on a cluster": 1.87}, {"member": "(SH)", "note": "Its own record lists a doubt. In its adsorbed complex a proton is shared or has passed to a base. Its path passes a lower adduct in which the bond stays as a dative one (intermediate 5, 0.68 eV below the product in r²SCAN+rVV10 with the relay still bound, and perhaps far less without it), and like steps that are written as additions stop at that adduct. It includes the relay's own desorption.", "r²SCAN+rVV10": 2.7, "HSE06-D3(BJ)": 2.69, "rev-vdW-DF2": 2.69, "RPBE": 2.49, "ωB97M-V on a cluster": 2.55}, {"member": "Br", "note": "The reacting atom loses a halogen on the way, so the path doesn't end in the named product. The bond may stay as a dative one, so this is an addition across it. In its adsorbed complex a proton is shared or has passed to a base."}, {"member": "Cl", "note": "Its own record lists a doubt. The bond may stay as a dative one, so this is an addition across it.", "r²SCAN+rVV10": 1.73, "CCSD(T) on a cluster": 1.93, "HSE06-D3(BJ)": 1.72, "rev-vdW-DF2": 1.61, "RPBE": 1.73, "ωB97M-V on a cluster": 1.85}, {"member": "H", "note": "Its own record lists a doubt. The bond may stay as a dative one, so this is an addition across it. It includes the relay's own desorption.", "r²SCAN+rVV10": 1.36, "CCSD(T) on a cluster": 1.37, "HSE06-D3(BJ)": 1.33, "rev-vdW-DF2": 1.29, "RPBE": 1.22, "ωB97M-V on a cluster": 1.31}], "agreement": {"margin": 0.03, "all methods but RPBE and ωB97M-V on a cluster and CCSD(T) on a cluster": {"on_each_member's_sign": {"agree": 7, "disagree": 0}, "on_each_pair's_order": {"agree": 18, "disagree": 0, "too_close_to_tell": 3}}, "all methods": {"on_each_member's_sign": {"agree": 7, "disagree": 0}, "on_each_pair's_order": {"agree": 16, "disagree": 2, "too_close_to_tell": 3}}, "HSE06-D3(BJ) against r²SCAN+rVV10": {"on_each_member's_sign": {"agree": 7, "disagree": 0}, "on_each_pair's_order": {"agree": 18, "disagree": 0, "too_close_to_tell": 3}, "mean_difference": -0.0114, "mean_absolute_difference_as_percent_of_the_mean_size": 0.8, "mean_absolute_difference_in_changes_between_members_as_percent_of_their_mean_size": 3.8}, "rev-vdW-DF2 against r²SCAN+rVV10": {"on_each_member's_sign": {"agree": 7, "disagree": 0}, "on_each_pair's_order": {"agree": 18, "disagree": 0, "too_close_to_tell": 3}, "mean_difference": -0.06, "mean_absolute_difference_as_percent_of_the_mean_size": 3.0, "mean_absolute_difference_in_changes_between_members_as_percent_of_their_mean_size": 6.8}, "RPBE against r²SCAN+rVV10": {"on_each_member's_sign": {"agree": 7, "disagree": 0}, "on_each_pair's_order": {"agree": 19, "disagree": 0, "too_close_to_tell": 2}, "mean_difference": -0.171, "mean_absolute_difference_as_percent_of_the_mean_size": 8.5, "mean_absolute_difference_in_changes_between_members_as_percent_of_their_mean_size": 14.6}, "ωB97M-V on a cluster against r²SCAN+rVV10": {"on_each_member's_sign": {"agree": 7, "disagree": 0}, "on_each_pair's_order": {"agree": 17, "disagree": 0, "too_close_to_tell": 4}, "mean_difference": -0.0714, "mean_absolute_difference_as_percent_of_the_mean_size": 5.2, "mean_absolute_difference_in_changes_between_members_as_percent_of_their_mean_size": 18.0}, "CCSD(T) on a cluster against r²SCAN+rVV10": {"on_each_member's_sign": {"agree": 5, "disagree": 0}, "on_each_pair's_order": {"agree": 7, "disagree": 2, "too_close_to_tell": 1}, "mean_difference": -0.01, "mean_absolute_difference_as_percent_of_the_mean_size": 5.6, "mean_absolute_difference_in_changes_between_members_as_percent_of_their_mean_size": 50.3}}}, {"quantity": "the saddle's energy from the gas, in eV", "methods_and_checks": ["Plane-wave PAW DFT on slabs in VASP 6.6.1, with no zero-point terms. A learned potential proposed the structures, r²SCAN+rVV10 converged them, and any other method is a single point on those. Where 17 saddles from the same search were set against experiments, mostly for small molecules on silicon and metals, r²SCAN+rVV10's energy from the gas was off by 0.38 eV on average (70% of their mean size), and too low in 16. Against seven measured activation energies of eliminations from silanes, halodisilanes and germanes in the gas, r²SCAN+rVV10 with zero-point terms was off by 0.18 eV on average (8%), and missed our mark on the changes between like reactions (0.28 eV off, or about 100% of their mean size). On those molecules ωB97M-V (7%) and CCSD(T) (5%) met our marks. The highest step of one atom's removal didn't predict the measured activation energies of eight whole etches of Si and SiO₂, and missed our mark. Three of those, all by halogens or their atoms, had a stage for which no path to a stable product was found, and the other five were off by 0.8 eV on average (about 80%). These checks, and any counts of repeated searches, are from calculations in our DFT code, another code. The quickest 26 of 28 steps that were searched afresh in both codes had the same sort of outcome, though in one a search found only a part of the path. Their r²SCAN+rVV10 barriers and other energies differed by a mean 0.018 eV (under 2%), and by at most 0.05 eV but for two reaction energies (0.13 and 0.28 eV), whose searches probably found different products. The other 2 weren't compared. RPBE has no dispersion term, so can put a state that dispersion binds, as it does a large adsorbed molecule, far too high. The methods' agreement is therefore also counted without it. A value “on a cluster” is a hybrid's on the slab, corrected to the named method on a cluster that is cut from it, and so isn't independent of that hybrid's."], "members": [{"member": "(CF₃)", "note": "Its own record lists a doubt. In its adsorbed complex a proton is shared or has passed to a base. Its path passes a lower adduct in which the bond stays as a dative one (intermediate 4, 0.96 eV below the product in r²SCAN+rVV10 with the relay still bound, and perhaps far less without it), and like steps that are written as additions stop at that adduct.", "r²SCAN+rVV10": 0.79, "HSE06-D3(BJ)": 1.02, "rev-vdW-DF2": 0.91, "RPBE": 1.72, "ωB97M-V on a cluster": 1.13}, {"member": "(CH₃)", "note": "Its own record lists a doubt. The bond may stay as a dative one, so this is an addition across it. In its adsorbed complex a proton is shared or has passed to a base.", "r²SCAN+rVV10": -0.1, "CCSD(T) on a cluster": 0.23, "HSE06-D3(BJ)": 0.13, "rev-vdW-DF2": 0.01, "RPBE": 0.99, "ωB97M-V on a cluster": 0.08}, {"member": "(OCH₃)", "note": "Its own record lists a doubt. The bond may stay as a dative one, so this is an addition across it.", "r²SCAN+rVV10": -0.22, "CCSD(T) on a cluster": 0.14, "HSE06-D3(BJ)": 0.01, "rev-vdW-DF2": -0.13, "RPBE": 0.74, "ωB97M-V on a cluster": 0.03}, {"member": "(OH)", "note": "Its own record lists a doubt. The bond may stay as a dative one, so this is an addition across it. In its adsorbed complex a proton is shared or has passed to a base.", "r²SCAN+rVV10": -0.03, "CCSD(T) on a cluster": 0.37, "HSE06-D3(BJ)": 0.13, "rev-vdW-DF2": 0.01, "RPBE": 0.84, "ωB97M-V on a cluster": 0.25}, {"member": "(SH)", "note": "Its own record lists a doubt. In its adsorbed complex a proton is shared or has passed to a base. Its path passes a lower adduct in which the bond stays as a dative one (intermediate 5, 0.68 eV below the product in r²SCAN+rVV10 with the relay still bound, and perhaps far less without it), and like steps that are written as additions stop at that adduct.", "r²SCAN+rVV10": 0.78, "HSE06-D3(BJ)": 0.99, "rev-vdW-DF2": 0.9, "RPBE": 1.79, "ωB97M-V on a cluster": 0.93}, {"member": "Br", "note": "The reacting atom loses a halogen on the way, so the path doesn't end in the named product. The bond may stay as a dative one, so this is an addition across it. In its adsorbed complex a proton is shared or has passed to a base."}, {"member": "Cl", "note": "Its own record lists a doubt. The bond may stay as a dative one, so this is an addition across it.", "r²SCAN+rVV10": 0.25, "CCSD(T) on a cluster": 0.62, "HSE06-D3(BJ)": 0.39, "rev-vdW-DF2": 0.28, "RPBE": 1.11, "ωB97M-V on a cluster": 0.51}, {"member": "H", "note": "Its own record lists a doubt. The bond may stay as a dative one, so this is an addition across it.", "r²SCAN+rVV10": -0.38, "CCSD(T) on a cluster": 0.07, "HSE06-D3(BJ)": -0.18, "rev-vdW-DF2": -0.3, "RPBE": 0.57, "ωB97M-V on a cluster": -0.05}], "agreement": {"margin": 0.03, "all methods but RPBE and ωB97M-V on a cluster and CCSD(T) on a cluster": {"on_each_member's_sign": {"agree": 4, "disagree": 1, "too_close_to_tell": 2}, "on_each_pair's_order": {"agree": 19, "disagree": 0, "too_close_to_tell": 2}}, "all methods": {"on_each_member's_sign": {"agree": 3, "disagree": 3, "too_close_to_tell": 1}, "on_each_pair's_order": {"agree": 19, "disagree": 2}}, "HSE06-D3(BJ) against r²SCAN+rVV10": {"on_each_member's_sign": {"agree": 4, "disagree": 1, "too_close_to_tell": 2}, "on_each_pair's_order": {"agree": 19, "disagree": 0, "too_close_to_tell": 2}, "mean_difference": 0.2, "mean_absolute_difference_as_percent_of_the_mean_size": 54.9, "mean_absolute_difference_in_changes_between_members_as_percent_of_their_mean_size": 7.5}, "rev-vdW-DF2 against r²SCAN+rVV10": {"on_each_member's_sign": {"agree": 5, "disagree": 0, "too_close_to_tell": 2}, "on_each_pair's_order": {"agree": 19, "disagree": 0, "too_close_to_tell": 2}, "mean_difference": 0.0843, "mean_absolute_difference_as_percent_of_the_mean_size": 23.1, "mean_absolute_difference_in_changes_between_members_as_percent_of_their_mean_size": 7.8}, "RPBE against r²SCAN+rVV10": {"on_each_member's_sign": {"agree": 3, "disagree": 3, "too_close_to_tell": 1}, "on_each_pair's_order": {"agree": 19, "disagree": 1, "too_close_to_tell": 1}, "mean_difference": 0.953, "mean_absolute_difference_as_percent_of_the_mean_size": 261.6, "mean_absolute_difference_in_changes_between_members_as_percent_of_their_mean_size": 17.1}, "ωB97M-V on a cluster against r²SCAN+rVV10": {"on_each_member's_sign": {"agree": 4, "disagree": 1, "too_close_to_tell": 2}, "on_each_pair's_order": {"agree": 20, "disagree": 0, "too_close_to_tell": 1}, "mean_difference": 0.256, "mean_absolute_difference_as_percent_of_the_mean_size": 70.2, "mean_absolute_difference_in_changes_between_members_as_percent_of_their_mean_size": 15.4}, "CCSD(T) on a cluster against r²SCAN+rVV10": {"on_each_member's_sign": {"agree": 1, "disagree": 3, "too_close_to_tell": 1}, "on_each_pair's_order": {"agree": 10, "disagree": 0}, "mean_difference": 0.382, "mean_absolute_difference_as_percent_of_the_mean_size": 194.9, "mean_absolute_difference_in_changes_between_members_as_percent_of_their_mean_size": 19.3}}}, {"quantity": "the adsorption energy, in eV", "methods_and_checks": ["Plane-wave PAW DFT on slabs in VASP 6.6.1, with no zero-point terms. A learned potential proposed the structures, r²SCAN+rVV10 converged them, and any other method is a single point on those. Where 17 saddles from the same search were set against experiments, mostly for small molecules on silicon and metals, r²SCAN+rVV10's energy from the gas was off by 0.38 eV on average (70% of their mean size), and too low in 16. Against seven measured activation energies of eliminations from silanes, halodisilanes and germanes in the gas, r²SCAN+rVV10 with zero-point terms was off by 0.18 eV on average (8%), and missed our mark on the changes between like reactions (0.28 eV off, or about 100% of their mean size). On those molecules ωB97M-V (7%) and CCSD(T) (5%) met our marks. The highest step of one atom's removal didn't predict the measured activation energies of eight whole etches of Si and SiO₂, and missed our mark. Three of those, all by halogens or their atoms, had a stage for which no path to a stable product was found, and the other five were off by 0.8 eV on average (about 80%). These checks, and any counts of repeated searches, are from calculations in our DFT code, another code. The quickest 26 of 28 steps that were searched afresh in both codes had the same sort of outcome, though in one a search found only a part of the path. Their r²SCAN+rVV10 barriers and other energies differed by a mean 0.018 eV (under 2%), and by at most 0.05 eV but for two reaction energies (0.13 and 0.28 eV), whose searches probably found different products. The other 2 weren't compared. RPBE has no dispersion term, so can put a state that dispersion binds, as it does a large adsorbed molecule, far too high. The methods' agreement is therefore also counted without it. A value “on a cluster” is a hybrid's on the slab, corrected to the named method on a cluster that is cut from it, and so isn't independent of that hybrid's."], "members": [{"member": "(CF₃)", "note": "Its own record lists a doubt. In its adsorbed complex a proton is shared or has passed to a base. Its path passes a lower adduct in which the bond stays as a dative one (intermediate 4, 0.96 eV below the product in r²SCAN+rVV10 with the relay still bound, and perhaps far less without it), and like steps that are written as additions stop at that adduct.", "r²SCAN+rVV10": -1.48, "HSE06-D3(BJ)": -1.34, "rev-vdW-DF2": -1.4, "RPBE": -0.73, "ωB97M-V on a cluster": -1.25}, {"member": "(CH₃)", "note": "Its own record lists a doubt. The bond may stay as a dative one, so this is an addition across it. In its adsorbed complex a proton is shared or has passed to a base.", "r²SCAN+rVV10": -1.45, "CCSD(T) on a cluster": -1.11, "HSE06-D3(BJ)": -1.28, "rev-vdW-DF2": -1.34, "RPBE": -0.64, "ωB97M-V on a cluster": -1.2}, {"member": "(OCH₃)", "note": "Its own record lists a doubt. The bond may stay as a dative one, so this is an addition across it.", "r²SCAN+rVV10": -1.47, "CCSD(T) on a cluster": -1.29, "HSE06-D3(BJ)": -1.33, "rev-vdW-DF2": -1.33, "RPBE": -0.65, "ωB97M-V on a cluster": -1.33}, {"member": "(OH)", "note": "Its own record lists a doubt. The bond may stay as a dative one, so this is an addition across it. In its adsorbed complex a proton is shared or has passed to a base.", "r²SCAN+rVV10": -1.41, "CCSD(T) on a cluster": -1.03, "HSE06-D3(BJ)": -1.23, "rev-vdW-DF2": -1.32, "RPBE": -0.62, "ωB97M-V on a cluster": -1.12}, {"member": "(SH)", "note": "Its own record lists a doubt. In its adsorbed complex a proton is shared or has passed to a base. Its path passes a lower adduct in which the bond stays as a dative one (intermediate 5, 0.68 eV below the product in r²SCAN+rVV10 with the relay still bound, and perhaps far less without it), and like steps that are written as additions stop at that adduct.", "r²SCAN+rVV10": -1.4, "HSE06-D3(BJ)": -1.26, "rev-vdW-DF2": -1.34, "RPBE": -0.7, "ωB97M-V on a cluster": -1.14}, {"member": "Br", "note": "Its own record lists a doubt. The bond may stay as a dative one, so this is an addition across it. In its adsorbed complex a proton is shared or has passed to a base.", "r²SCAN+rVV10": -1.48, "CCSD(T) on a cluster": -1.17, "HSE06-D3(BJ)": -1.34, "rev-vdW-DF2": -1.41, "RPBE": -0.75, "ωB97M-V on a cluster": -1.25}, {"member": "Cl", "note": "Its own record lists a doubt. The bond may stay as a dative one, so this is an addition across it.", "r²SCAN+rVV10": -1.47, "CCSD(T) on a cluster": -1.31, "HSE06-D3(BJ)": -1.33, "rev-vdW-DF2": -1.33, "RPBE": -0.62, "ωB97M-V on a cluster": -1.34}, {"member": "H", "note": "Its own record lists a doubt. The bond may stay as a dative one, so this is an addition across it.", "r²SCAN+rVV10": -1.44, "CCSD(T) on a cluster": -1.3, "HSE06-D3(BJ)": -1.31, "rev-vdW-DF2": -1.33, "RPBE": -0.65, "ωB97M-V on a cluster": -1.32}], "agreement": {"margin": 0.03, "all methods but RPBE and ωB97M-V on a cluster and CCSD(T) on a cluster": {"on_each_member's_sign": {"agree": 8, "disagree": 0}, "on_each_pair's_order": {"agree": 4, "disagree": 0, "too_close_to_tell": 24}}, "all methods": {"on_each_member's_sign": {"agree": 8, "disagree": 0}, "on_each_pair's_order": {"agree": 3, "disagree": 10, "too_close_to_tell": 15}}, "HSE06-D3(BJ) against r²SCAN+rVV10": {"on_each_member's_sign": {"agree": 8, "disagree": 0}, "on_each_pair's_order": {"agree": 10, "disagree": 0, "too_close_to_tell": 18}, "mean_difference": 0.147, "mean_absolute_difference_as_percent_of_the_mean_size": 10.2, "mean_absolute_difference_in_changes_between_members_as_percent_of_their_mean_size": 49.0}, "rev-vdW-DF2 against r²SCAN+rVV10": {"on_each_member's_sign": {"agree": 8, "disagree": 0}, "on_each_pair's_order": {"agree": 6, "disagree": 0, "too_close_to_tell": 22}, "mean_difference": 0.1, "mean_absolute_difference_as_percent_of_the_mean_size": 6.9, "mean_absolute_difference_in_changes_between_members_as_percent_of_their_mean_size": 100.0}, "RPBE against r²SCAN+rVV10": {"on_each_member's_sign": {"agree": 8, "disagree": 0}, "on_each_pair's_order": {"agree": 5, "disagree": 4, "too_close_to_tell": 19}, "mean_difference": 0.78, "mean_absolute_difference_as_percent_of_the_mean_size": 53.8, "mean_absolute_difference_in_changes_between_members_as_percent_of_their_mean_size": 164.7}, "ωB97M-V on a cluster against r²SCAN+rVV10": {"on_each_member's_sign": {"agree": 8, "disagree": 0}, "on_each_pair's_order": {"agree": 11, "disagree": 2, "too_close_to_tell": 15}, "mean_difference": 0.206, "mean_absolute_difference_as_percent_of_the_mean_size": 14.2, "mean_absolute_difference_in_changes_between_members_as_percent_of_their_mean_size": 212.7}, "CCSD(T) on a cluster against r²SCAN+rVV10": {"on_each_member's_sign": {"agree": 6, "disagree": 0}, "on_each_pair's_order": {"agree": 4, "disagree": 1, "too_close_to_tell": 10}, "mean_difference": 0.252, "mean_absolute_difference_as_percent_of_the_mean_size": 17.3, "mean_absolute_difference_in_changes_between_members_as_percent_of_their_mean_size": 406.5}}}, {"quantity": "the reaction energy, in eV", "methods_and_checks": ["Plane-wave PAW DFT on slabs in VASP 6.6.1, with no zero-point terms. A learned potential proposed the structures, r²SCAN+rVV10 converged them, and any other method is a single point on those. Where 17 saddles from the same search were set against experiments, mostly for small molecules on silicon and metals, r²SCAN+rVV10's energy from the gas was off by 0.38 eV on average (70% of their mean size), and too low in 16. Against seven measured activation energies of eliminations from silanes, halodisilanes and germanes in the gas, r²SCAN+rVV10 with zero-point terms was off by 0.18 eV on average (8%), and missed our mark on the changes between like reactions (0.28 eV off, or about 100% of their mean size). On those molecules ωB97M-V (7%) and CCSD(T) (5%) met our marks. The highest step of one atom's removal didn't predict the measured activation energies of eight whole etches of Si and SiO₂, and missed our mark. Three of those, all by halogens or their atoms, had a stage for which no path to a stable product was found, and the other five were off by 0.8 eV on average (about 80%). These checks, and any counts of repeated searches, are from calculations in our DFT code, another code. The quickest 26 of 28 steps that were searched afresh in both codes had the same sort of outcome, though in one a search found only a part of the path. Their r²SCAN+rVV10 barriers and other energies differed by a mean 0.018 eV (under 2%), and by at most 0.05 eV but for two reaction energies (0.13 and 0.28 eV), whose searches probably found different products. The other 2 weren't compared. RPBE has no dispersion term, so can put a state that dispersion binds, as it does a large adsorbed molecule, far too high. The methods' agreement is therefore also counted without it. A value “on a cluster” is a hybrid's on the slab, corrected to the named method on a cluster that is cut from it, and so isn't independent of that hybrid's."], "members": [{"member": "(CF₃)", "note": "Its own record lists a doubt. In its adsorbed complex a proton is shared or has passed to a base. Its path passes a lower adduct in which the bond stays as a dative one (intermediate 4, 0.96 eV below the product in r²SCAN+rVV10 with the relay still bound, and perhaps far less without it), and like steps that are written as additions stop at that adduct.", "r²SCAN+rVV10": 1.2, "HSE06-D3(BJ)": 1.34, "rev-vdW-DF2": 1.24, "RPBE": 1.68, "ωB97M-V on a cluster": 1.31}, {"member": "(CH₃)", "note": "Its own record lists a doubt. The bond may stay as a dative one, so this is an addition across it. In its adsorbed complex a proton is shared or has passed to a base. It's to the lowest product found. The path's own is +0.55 eV in r²SCAN+rVV10. ", "r²SCAN+rVV10": 0.32, "HSE06-D3(BJ)": 0.51, "rev-vdW-DF2": 0.41, "RPBE": 0.91}, {"member": "(OCH₃)", "note": "Its own record lists a doubt. The bond may stay as a dative one, so this is an addition across it. It's to the lowest product found. The path's own is +0.20 eV in r²SCAN+rVV10. ", "r²SCAN+rVV10": 0.08, "HSE06-D3(BJ)": 0.28, "rev-vdW-DF2": 0.16, "RPBE": 0.61}, {"member": "(OH)", "note": "Its own record lists a doubt. The bond may stay as a dative one, so this is an addition across it. In its adsorbed complex a proton is shared or has passed to a base. It's to the lowest product found. The path's own is +0.60 eV in r²SCAN+rVV10. ", "r²SCAN+rVV10": 0.26, "HSE06-D3(BJ)": 0.46, "rev-vdW-DF2": 0.36, "RPBE": 0.87}, {"member": "(SH)", "note": "Its own record lists a doubt. In its adsorbed complex a proton is shared or has passed to a base. Its path passes a lower adduct in which the bond stays as a dative one (intermediate 5, 0.68 eV below the product in r²SCAN+rVV10 with the relay still bound, and perhaps far less without it), and like steps that are written as additions stop at that adduct. It's to the lowest product found. The path's own is +1.31 eV in r²SCAN+rVV10. The lowest product also has Si85–N100 formed, which its energy includes.", "r²SCAN+rVV10": 1.2, "HSE06-D3(BJ)": 1.34, "rev-vdW-DF2": 1.24, "RPBE": 1.69}, {"member": "Br", "note": "Other bonds changed too, so its value isn't this step's. The bond may stay as a dative one, so this is an addition across it. In its adsorbed complex a proton is shared or has passed to a base."}, {"member": "Cl", "note": "Its own record lists a doubt. The bond may stay as a dative one, so this is an addition across it. It's to the lowest product found.", "r²SCAN+rVV10": 0.12, "HSE06-D3(BJ)": 0.3, "rev-vdW-DF2": 0.17, "RPBE": 0.72}, {"member": "H", "note": "Its own record lists a doubt. The bond may stay as a dative one, so this is an addition across it.", "r²SCAN+rVV10": -0.09, "CCSD(T) on a cluster": 0.06, "HSE06-D3(BJ)": 0.02, "rev-vdW-DF2": -0.03, "RPBE": 0.37, "ωB97M-V on a cluster": -0.01}], "agreement": {"margin": 0.03, "all methods but RPBE and ωB97M-V on a cluster and CCSD(T) on a cluster": {"on_each_member's_sign": {"agree": 6, "disagree": 0, "too_close_to_tell": 1}, "on_each_pair's_order": {"agree": 19, "disagree": 0, "too_close_to_tell": 2}}, "all methods": {"on_each_member's_sign": {"agree": 6, "disagree": 1}, "on_each_pair's_order": {"agree": 19, "disagree": 0, "too_close_to_tell": 2}}, "HSE06-D3(BJ) against r²SCAN+rVV10": {"on_each_member's_sign": {"agree": 6, "disagree": 0, "too_close_to_tell": 1}, "on_each_pair's_order": {"agree": 19, "disagree": 0, "too_close_to_tell": 2}, "mean_difference": 0.166, "mean_absolute_difference_as_percent_of_the_mean_size": 35.5, "mean_absolute_difference_in_changes_between_members_as_percent_of_their_mean_size": 7.0}, "rev-vdW-DF2 against r²SCAN+rVV10": {"on_each_member's_sign": {"agree": 6, "disagree": 0, "too_close_to_tell": 1}, "on_each_pair's_order": {"agree": 19, "disagree": 0, "too_close_to_tell": 2}, "mean_difference": 0.0657, "mean_absolute_difference_as_percent_of_the_mean_size": 14.1, "mean_absolute_difference_in_changes_between_members_as_percent_of_their_mean_size": 4.9}, "RPBE against r²SCAN+rVV10": {"on_each_member's_sign": {"agree": 6, "disagree": 1}, "on_each_pair's_order": {"agree": 20, "disagree": 0, "too_close_to_tell": 1}, "mean_difference": 0.537, "mean_absolute_difference_as_percent_of_the_mean_size": 115.0, "mean_absolute_difference_in_changes_between_members_as_percent_of_their_mean_size": 12.5}, "ωB97M-V on a cluster against r²SCAN+rVV10": {"on_each_member's_sign": {"agree": 1, "disagree": 0, "too_close_to_tell": 1}, "on_each_pair's_order": {"agree": 1, "disagree": 0}, "mean_difference": 0.095, "mean_absolute_difference_as_percent_of_the_mean_size": 14.7, "mean_absolute_difference_in_changes_between_members_as_percent_of_their_mean_size": 2.3}}}]}